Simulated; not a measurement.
{"formula": "AsTeSe4", "space_group": "C2/m", "property": "surface energy and work function", "of": {"face": "(2 0 1)", "terminations": ["half a plane of Se, with As at 0.62 Å beneath it as cut", "half a plane of Se, with Se at 0.88 Å and Te at 1.43 Å beneath it as cut"]}, "method": {"name": "r²SCAN+rVV10 on a slab", "program": "dft", "known_error": "In our r²SCAN tests, work functions were 0.2 eV too low on average and up to 0.7 (37 faces of 16 crystals), and five elements' mean surface energies within 21% of measurement; compounds' are untested."}, "notes": ["The surface stress is rough: in our test on one face of a metal, it went from 0.8 to 1.9 N/m with the mesh and the thickness.", "Layers, chains or molecules can stay where the learned potential left them, with forces under the limit, so the outer atoms' moves are unsure.", "The cut leaves half of one plane on each side, and a face that ends in a whole plane can have very different values.", "The cut breaks 5.5 As–Se (2.66 to 2.67 Å) and 4.1 Te–Se (2.77 Å) bonds per nm², for the two new faces together.", "The slab's two sides differ, so its energy and stress are their means, and any pair of numbers is in the order of the terminations.", "The slab is bare and stoichiometric. A learned potential (PET-OMat) chose its cut and starting positions, from which r²SCAN+rVV10 relaxed it, with its middle held. A reconstruction may have been missed, and no other thickness was tried.", "The values leave out spin–orbit coupling."], "caution": "Some of these results are doubtful; see the notes after them.", "values": {"mean_surface_energy_J_per_m2": 0.27, "work_function_eV": [5.24, 4.8], "mean_tensile_surface_stress_averaged_over_directions_N_per_m": -1.2, "outer_atoms_move_out_from_slab_middle_A": [{"Se": -0.07}, {"Se": -0.63}]}, "structure": {"cell": {"a": 12.502, "b": 3.756, "c": 6.497, "beta": 99.77}, "sites": [["As", "2a", 0, 0, 0], ["Te", "2d", 0, 0.5, 0.5], ["Se", "4i", 0.1355, 0, 0.3635], ["Se", "4i", 0.369, 0, 0.1107]], "relaxed_in": "r²SCAN+rVV10", "starting_structure": "a calculated one from the Alexandria database", "slab": {"atoms": 48, "thickness_A": 16.4, "surface_cell": {"a": 7.51, "b": 9.93, "gamma": 79.1}}}, "ground_state": {"method": "r²SCAN+rVV10", "program": "dft", "energy_above_hull_meV_per_atom": 70, "magnetic_order": "none"}, "notes_on_the_results": {"notes": ["Relaxing forms new Se–Se bonds of 2.37 Å.", "It moves Se atoms by up to 1.4 Å, so the values are of a face that has rearranged, and may no longer end as it was cut.", "Another cut of this face gives 0.3 J/m², as the mean of its two sides.", "Another cut of this face gives 0.31 J/m²."]}, "run_times": {"this_property": ["The learned potential PET-OMat, first guess at the structure, which DFT may not use (6 atoms): 10 s on 4 vCPUs (AMD EPYC).", "The learned potential PET-OMat, screening and relaxations of candidate slabs, 3 runs (at most 112 atoms): from 20 s (1 face) to 3.2 min (15 faces) on 16 vCPUs (AMD EPYC), summing to 5.5 min.", "r²SCAN+rVV10 relaxation in a fixed cell, 6 runs (cell with vacuum): from 27 s (18 atoms, 60 k-points, 4 steps) to 7.7 min (60 atoms, 15 k-points, 12 steps) on 16 vCPUs (AMD EPYC), summing to 19 min.", "r²SCAN+rVV10 single point, 10 runs: from 16 s (6 atoms, 1,512 k-points) to 4.8 min (60 atoms, 40 k-points, cell with vacuum) on 16 vCPUs (AMD EPYC), summing to 16 min.", "r²SCAN+rVV10 single point with band energies (48 atoms, 48 k-points, bands at 17 k-points, cell with vacuum): 2.5 min on 16 vCPUs (AMD EPYC).", "Together these used 11 vCPU-hours.", "These runs were for 6 cuts of its faces together."]}}